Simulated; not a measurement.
{"formula": "CaNiRh2C", "space_group": "P4/mmm", "property": "Bader charges", "method": {"name": "r²SCAN, with Bader's analysis of the density", "program": "our DFT code", "known_error": "In our tests on over 100 crystals, our DFT code's and VASP's mean charges of an element differed by 0.01 e in the median, and by about 0.3 e at most, in perchlorates, where our DFT code's match a calculation with all the electrons."}, "notes": ["A Bader charge is not an oxidation state: in a salt it's usually smaller, and in an alloy it also counts how the atoms share the space.", "Our own script averages the atoms' charges, and gives any maximum of the density on a bond between two like atoms of a non-metal or metalloid to those atoms.", "Electrons between the atoms, as in an electride, count as an atom's unless the density has a maximum there."], "values": {"mean_charges_e": {"Ca": 1.29, "Ni": 0.14, "Rh": -0.26, "C": -0.92}, "mean_basin_volumes_Å3": {"Ca": 11.2, "Ni": 12.6, "Rh": 17.4, "C": 8.2}}, "structure": {"cell": {"a": 4.133, "c": 3.914}, "sites": [["Ca", "1a", 0, 0, 0], ["Ni", "1c", 0.5, 0.5, 0], ["Rh", "2e", 0, 0.5, 0.5], ["C", "1d", 0.5, 0.5, 0.5]], "relaxed_in": "r²SCAN", "starting_structure": "a calculated one from the Alexandria database"}, "ground_state": {"method": "r²SCAN", "program": "our DFT code", "energy_above_hull_meV_per_atom": 40, "magnetic_order": "none"}, "run_times": {"this_property": ["Our DFT code, r²SCAN single point with Bader charges (5 atoms, 1,296 k-points): 14 s on 4 vCPUs (AMD EPYC)."]}}